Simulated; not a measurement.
{"series": "Capture at the levels of C_O–Mg_Hf in monoclinic HfO₂", "what_changes": "the charge", "about": "These values are gathered from the members' own records, and the series may have further members that aren't given here. A pair of members is compared in the methods that have both. The methods disagree on it if two put it in opposite orders, each by more than any stated margin, and it's otherwise too close to tell if one is within that margin. Signs are counted likewise. A percentage is null where the mean size is within the margin. Agreement between methods doesn't show that they're right.", "quantities": [{"quantity": "the level above the valence band, in eV", "methods_and_checks": ["DFT, in supercells of 120 to 224 sites, with the screened hybrid HSE06, r²SCAN with 1/ε∞ of exact exchange (DD-r²SCAN), the middle-range hybrid HISS and plain r²SCAN. Each has its own band edges and its own curves, along the line between the two charges' minima. A small v is a vacancy. HSE06's levels passed their lab check, missing 55 measured ones, mostly in Si, Ge and GaN, by 0.13 eV on average (10% of the gap), while HISS's and r²SCAN's failed it. HSE06's differences within a host missed by 0.14 eV, nearly their own mean size, its only three in oxides were about 0.4 eV too shallow, and no gate oxide or silicon nitride was checked."], "members": [{"member": "(+2/+1)", "note": "It lies on site 2 of O's 2 kinds (3 Hf at a mean 2.08 Å in the crystal). Its own record has further notes. In C_O–Mg_Hf(+2), C has left its site. In C_O–Mg_Hf(+1), C has left its site.", "HSE06": 3.46, "DD-r²SCAN": 3.8, "HISS": 3.98, "r²SCAN": 2.6}, {"member": "(0/-1)", "note": "It lies on site 2 of O's 2 kinds (3 Hf at a mean 2.08 Å in the crystal). -1 is never the stable charge. Its own record has further notes. In C_O–Mg_Hf(0), C has left its site.", "HSE06": 3.76, "DD-r²SCAN": 4.26, "HISS": 4.4, "r²SCAN": 2.97}], "agreement": {"margin": 0.03, "all methods": {"on_each_member's_sign": {"disagree": 0}, "on_each_pair's_order": {"disagree": 0}}, "DD-r²SCAN against HSE06": {"on_each_member's_sign": {"disagree": 0}, "on_each_pair's_order": {"disagree": 0}, "mean_difference": 0.42, "mean_absolute_difference_as_percent_of_the_mean_size": 11.6, "mean_absolute_difference_in_changes_between_members_as_percent_of_their_mean_size": 53.3}, "HISS against HSE06": {"on_each_member's_sign": {"disagree": 0}, "on_each_pair's_order": {"disagree": 0}, "mean_absolute_difference_as_percent_of_the_mean_size": 16.1, "mean_absolute_difference_in_changes_between_members_as_percent_of_their_mean_size": 40.0}, "r²SCAN against HSE06": {"on_each_member's_sign": {"disagree": 0}, "on_each_pair's_order": {"disagree": 0}, "mean_difference": -0.825, "mean_absolute_difference_as_percent_of_the_mean_size": 22.9, "mean_absolute_difference_in_changes_between_members_as_percent_of_their_mean_size": 23.3}}}, {"quantity": "the mean of the two charges' relaxation energies, in eV", "methods_and_checks": ["DFT, in supercells of 120 to 224 sites, with the screened hybrid HSE06, r²SCAN with 1/ε∞ of exact exchange (DD-r²SCAN), the middle-range hybrid HISS and plain r²SCAN. Each has its own band edges and its own curves, along the line between the two charges' minima. A small v is a vacancy. These missed their lab check: 20 in HSE06, mostly in GaN, were too large by 0.17 eV on average (53% of their mean), as an offset and not a factor, though changes within a host were good to 28%."], "members": [{"member": "(+2/+1)", "note": "It lies on site 2 of O's 2 kinds (3 Hf at a mean 2.08 Å in the crystal). Its own record has further notes. In C_O–Mg_Hf(+2), C has left its site. In C_O–Mg_Hf(+1), C has left its site.", "HSE06": 1.58, "DD-r²SCAN": 1.66, "HISS": 1.73, "r²SCAN": 1.48}, {"member": "(0/-1)", "note": "It lies on site 2 of O's 2 kinds (3 Hf at a mean 2.08 Å in the crystal). -1 is never the stable charge. Its own record has further notes. In C_O–Mg_Hf(0), C has left its site.", "HSE06": 1.1, "DD-r²SCAN": 1.14, "HISS": 1.19, "r²SCAN": 1.03}], "agreement": {"margin": 0.03, "all methods": {"on_each_member's_sign": {"disagree": 0}, "on_each_pair's_order": {"disagree": 0}}, "DD-r²SCAN against HSE06": {"on_each_member's_sign": {"disagree": 0}, "on_each_pair's_order": {"disagree": 0}, "mean_difference": 0.06, "mean_absolute_difference_as_percent_of_the_mean_size": 4.5, "mean_absolute_difference_in_changes_between_members_as_percent_of_their_mean_size": 8.3}, "HISS against HSE06": {"on_each_member's_sign": {"disagree": 0}, "on_each_pair's_order": {"disagree": 0}, "mean_absolute_difference_as_percent_of_the_mean_size": 9.0, "mean_absolute_difference_in_changes_between_members_as_percent_of_their_mean_size": 12.5}, "r²SCAN against HSE06": {"on_each_member's_sign": {"disagree": 0}, "on_each_pair's_order": {"disagree": 0}, "mean_difference": -0.085, "mean_absolute_difference_as_percent_of_the_mean_size": 6.3, "mean_absolute_difference_in_changes_between_members_as_percent_of_their_mean_size": 6.3}}}, {"quantity": "the classical barrier to capturing an electron, in eV, where the level is in the gap and the curves give one under 2.5", "methods_and_checks": ["DFT, in supercells of 120 to 224 sites, with the screened hybrid HSE06, r²SCAN with 1/ε∞ of exact exchange (DD-r²SCAN), the middle-range hybrid HISS and plain r²SCAN. Each has its own band edges and its own curves, along the line between the two charges' minima. A small v is a vacancy. These missed their lab check: half of 16 in HSE06 were 0.12 to 2.3 eV where the measured activation energy is under 0.09, so a high one doesn't show that the real capture is slow."], "members": [{"member": "(+2/+1)", "note": "It lies on site 2 of O's 2 kinds (3 Hf at a mean 2.08 Å in the crystal). Its own record has further notes. In C_O–Mg_Hf(+2), C has left its site. In C_O–Mg_Hf(+1), C has left its site. DD-r²SCAN's and r²SCAN's rest on an extended curve.", "r²SCAN": 0.07}, {"member": "(0/-1)", "note": "It lies on site 2 of O's 2 kinds (3 Hf at a mean 2.08 Å in the crystal). -1 is never the stable charge. Its own record has further notes. In C_O–Mg_Hf(0), C has left its site."}]}, {"quantity": "the classical barrier to capturing a hole, in eV, where the level is in the gap and the curves give one under 2.5", "methods_and_checks": ["DFT, in supercells of 120 to 224 sites, with the screened hybrid HSE06, r²SCAN with 1/ε∞ of exact exchange (DD-r²SCAN), the middle-range hybrid HISS and plain r²SCAN. Each has its own band edges and its own curves, along the line between the two charges' minima. A small v is a vacancy. These missed their lab check: half of 16 in HSE06 were 0.12 to 2.3 eV where the measured activation energy is under 0.09, so a high one doesn't show that the real capture is slow."], "members": [{"member": "(+2/+1)", "note": "It lies on site 2 of O's 2 kinds (3 Hf at a mean 2.08 Å in the crystal). Its own record has further notes. In C_O–Mg_Hf(+2), C has left its site. In C_O–Mg_Hf(+1), C has left its site."}, {"member": "(0/-1)", "note": "It lies on site 2 of O's 2 kinds (3 Hf at a mean 2.08 Å in the crystal). -1 is never the stable charge. Its own record has further notes. In C_O–Mg_Hf(0), C has left its site."}]}]}